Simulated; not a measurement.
{"material": "amorphous Mg₁O₀.₆₁N₀.₂₆ on Si₃Ge", "family": "amorphous insulators on silicon, germanium and other cubic channels", "design": {"channel": "Si3Ge", "host": "Mg", "guest": null, "share": 0.4, "nitrogen": 0.3}, "what": "one periodic stack of amorphous Mg₁O₀.₆₁N₀.₂₆ and Si₃Ge(001), with two interfaces", "formula": "Mg85Ge24N26O62Si64", "method": "A stack is periodic, with two abrupt interfaces on Si₃Ge(001), and has no native oxide, interlayer, hydrogen or fixed charge. The insulator has just enough extra anions to take the electrons of the faces' cut bonds. The channel is an unstrained, ordered cell of eight atoms, and not a random alloy. The insulator was melted and quenched between the faces by the learned potential PET-MAD, with every mass set to 25 u, under restraints that keep the channel whole, its back bonds free of anions, the anions apart and the film unpolarised. Then r²SCAN relaxed it for up to about eight steps at one k-point, with the channel's inner planes held, and lined up the two sides by the potentials at their atoms. The insulator's edges are medians over 6 cells of the glass alone, which PET-MAD quenched and r²SCAN relaxed. They are from PBE0 with 1/ε∞ of exact exchange, in one snapshot of PET-MAD's zero-point and 300 K vibrations. The channel's edges are HSE06's at r²SCAN's lattice, with the valence edge raised as spin–orbit coupling raises r²SCAN's. The code is our DFT code, but for the channel's lattice and spin–orbit shift and the glass's ε∞, which are VASP's.", "check_against_measurements": {"summary": "This method failed its check, against internal photoemission from one group on 12 channels and photoemission from seven groups on silicon. Between channels, a change in the insulator's conduction edge over the channel's valence edge was 0.68 eV off (root mean square), where 0.5 was allowed and predicting no change gives 0.70. A change of insulator was 0.69 eV off for electrons, against 0.64, and 0.87 for holes, against 0.92. Without silica, both were about twice as far off as predicting no change. Against internal photoemission, the conduction edges of insulators other than silica lay 0.5 eV too low on silicon, on average, and 0.5 eV too high on germanium. Barriers for holes were 0.7 eV too high on average, and Al₂O₃'s and HfO₂'s on silicon 0.9 to 2.3 eV too high. Nine of the alloy channels weren't compared, SiGe among them. The channel's gap, which the barrier for electrons subtracts, is unchecked, as are the density, the permittivity and the bonds.", "properties": {}}, "caveats": ["The potential feels no long-range field, and it sets where the ions near the interface end up, and so the interface's dipole. Melting eight pairs again in r²SCAN moved their mean barriers by up to 0.7 eV, and the standard errors leave that out.", "A stack has a gap if r²SCAN gives it over 0.3 eV at its one k-point. The others are averaged in, and the mean is unsound if they are the majority.", "By our own rule, a cell is partly crystallised if its cations' strongest Bragg peak is over half a perfect crystal's. Glassy ones have 0.15 to 0.4 of it, and some lie between.", "The hybrid's gaps of these glasses can miss those of real films by about 2 eV either way. Silica's is 9.9 eV against a measured 8.9 (Afanas'ev and Stesmans, 2000)."], "against_photoemission": "This very pair wasn't compared. In the check's MgO on Si, the insulator's conduction edge over the channel's valence edge is 0.80 eV below one group's measured value, and the barrier for holes is 0.31 eV above what follows from that group's gap of the insulator. Nitrogen moves the valence edge, and this design may miss by another amount.", "this_stack": {"electron_barrier_ev": 0.046, "hole_barrier_ev": 2.293, "r2scan_gap_at_one_k_point_ev": 0.87}, "mean_of_all_stacks": {"electron_barrier_ev": 0.567, "hole_barrier_ev": 1.772, "percent_with_a_gap": 60.0}, "partly_crystallised": false, "strongest_bragg_peak_of_the_cations": 0.193, "mean_atom_of_the_channel_faces": {"bonds_to_insulator_anions": 2.0, "bonds_to_insulator_cations": 0.438, "bonds_along_the_face": 0.0, "share_with_under_four_bonds": 0.0}, "largest_force_left_ev_angstrom": 0.071, "quench_ps": 14.1, "structure_from_learned_potential": {"lattice_angstrom": [[10.99, 0.0, 0.0], [0.0, 10.99, 0.0], [0.0, 0.0, 33.628]], "sites_fractional": [["Si", 0.0132, 0.0424, 0.4089], ["Si", 0.2565, 0.2239, 0.4041], ["Si", 0.9814, 0.4545, 0.413], ["Si", 0.2522, 0.7754, 0.4212], ["Si", 0.4799, 0.9705, 0.4096], ["Si", 0.7628, 0.2741, 0.4088], ["Si", 0.5256, 0.5239, 0.4183], ["Si", 0.7557, 0.7046, 0.4139], ["Ge", 0.1321, 0.3692, 0.3696], ["Si", 0.388, 0.1123, 0.3645], ["Ge", 0.1148, 0.8738, 0.3737], ["Si", 0.3778, 0.6349, 0.3766], ["Ge", 0.6179, 0.382, 0.3701], ["Si", 0.8726, 0.1372, 0.3665], ["Ge", 0.6356, 0.8585, 0.3744], ["Si", 0.8839, 0.6056, 0.3689], ["Si", 0.0023, 0.2526, 0.326], ["Ge", 0.245, 0.9931, 0.3272], ["Si", 0.9988, 0.7454, 0.3294], ["Ge", 0.2563, 0.5082, 0.3305], ["Si", 0.5032, 0.2507, 0.3269], ["Ge", 0.7487, 0.9981, 0.3291], ["Si", 0.4995, 0.7486, 0.3299], ["Ge", 0.7488, 0.4987, 0.3264], ["Si", 0.1236, 0.1264, 0.286], ["Si", 0.3764, 0.3736, 0.286], ["Si", 0.1236, 0.6264, 0.286], ["Si", 0.3764, 0.8736, 0.286], ["Si", 0.6236, 0.1264, 0.286], ["Si", 0.8764, 0.3736, 0.286], ["Si", 0.6236, 0.6264, 0.286], ["Si", 0.8764, 0.8736, 0.286], ["Si", 0.9986, 0.0014, 0.246], ["Si", 0.2514, 0.2486, 0.246], ["Si", 0.9986, 0.5014, 0.246], ["Si", 0.2514, 0.7486, 0.246], ["Si", 0.4986, 0.0014, 0.246], ["Si", 0.7514, 0.2486, 0.246], ["Si", 0.4986, 0.5014, 0.246], ["Si", 0.7514, 0.7486, 0.246], ["Ge", 0.1236, 0.3736, 0.2052], ["Si", 0.3764, 0.1264, 0.2052], ["Ge", 0.1236, 0.8736, 0.2052], ["Si", 0.3764, 0.6264, 0.2052], ["Ge", 0.6236, 0.3736, 0.2052], ["Si", 0.8764, 0.1264, 0.2052], ["Ge", 0.6236, 0.8736, 0.2052], ["Si", 0.8764, 0.6264, 0.2052], ["Si", 0.9986, 0.2486, 0.1634], ["Ge", 0.2514, 0.0014, 0.1634], ["Si", 0.9986, 0.7486, 0.1634], ["Ge", 0.2514, 0.5014, 0.1634], ["Si", 0.4986, 0.2486, 0.1634], ["Ge", 0.7514, 0.0014, 0.1634], ["Si", 0.4986, 0.7486, 0.1634], ["Ge", 0.7514, 0.5014, 0.1634], ["Si", 0.1236, 0.1264, 0.1226], ["Si", 0.3764, 0.3736, 0.1226], ["Si", 0.1236, 0.6264, 0.1226], ["Si", 0.3764, 0.8736, 0.1226], ["Si", 0.6236, 0.1264, 0.1226], ["Si", 0.8764, 0.3736, 0.1226], ["Si", 0.6236, 0.6264, 0.1226], ["Si", 0.8764, 0.8736, 0.1226], ["Si", 0.9944, 0.0007, 0.0815], ["Si", 0.2541, 0.2484, 0.0828], ["Si", 0.9993, 0.5008, 0.0808], ["Si", 0.2505, 0.7511, 0.0837], ["Si", 0.5024, 0.9956, 0.0839], ["Si", 0.7495, 0.2506, 0.0808], ["Si", 0.4934, 0.5044, 0.0837], ["Si", 0.7507, 0.7537, 0.0814], ["Ge", 0.1359, 0.3766, 0.0409], ["Si", 0.3863, 0.1237, 0.0447], ["Ge", 0.1187, 0.8648, 0.0423], ["Si", 0.3732, 0.6304, 0.0432], ["Ge", 0.613, 0.3794, 0.0425], ["Si", 0.8711, 0.1228, 0.0387], ["Ge", 0.6286, 0.885, 0.0393], ["Si", 0.8731, 0.6298, 0.0402], ["Si", 0.0191, 0.2366, 0.0038], ["Ge", 0.2334, 0.0188, 0.0058], ["Si", 0.0268, 0.7156, 0.9989], ["Ge", 0.2489, 0.5183, 0.9953], ["Si", 0.5139, 0.2331, 0.0014], ["Ge", 0.7218, 0.0293, 0.9892], ["Si", 0.5125, 0.7398, 0.0043], ["Ge", 0.725, 0.5184, 0.9995], ["Mg", 0.6566, 0.8663, 0.5385], ["Mg", 0.559, 0.5976, 0.5645], ["O", 0.0446, 0.5122, 0.453], ["O", 0.8118, 0.8101, 0.7711], ["Mg", 0.9424, 0.6536, 0.8673], ["Mg", 0.3718, 0.2618, 0.8442], ["Mg", 0.5654, 0.6247, 0.4883], ["N", 0.9376, 0.0385, 0.6814], ["N", 0.7979, 0.5674, 0.613], ["O", 0.1565, 0.8363, 0.7325], ["O", 0.0317, 0.5457, 0.8987], ["Mg", 0.0833, 0.4221, 0.5035], ["Mg", 0.8757, 0.906, 0.4748], ["Mg", 0.6699, 0.9372, 0.8853], ["Mg", 0.2661, 0.5941, 0.5606], ["O", 0.9869, 0.8001, 0.9603], ["O", 0.1449, 0.124, 0.4131], ["N", 0.4652, 0.4709, 0.4626], ["Mg", 0.641, 0.2903, 0.5523], ["O", 0.2488, 0.9833, 0.9536], ["Mg", 0.1486, 0.3948, 0.7113], ["Mg", 0.0549, 0.1217, 0.6377], ["N", 0.2711, 0.9677, 0.8192], ["N", 0.2955, 0.4907, 0.7354], ["Mg", 0.691, 0.7347, 0.6283], ["N", 0.0331, 0.057, 0.5806], ["N", 0.8144, 0.3094, 0.5289], ["N", 0.6374, 0.1724, 0.9764], ["Mg", 0.1515, 0.849, 0.5156], ["O", 0.5666, 0.5797, 0.889], ["N", 0.2634, 0.5135, 0.6156], ["Mg", 0.3759, 0.3667, 0.7725], ["Mg", 0.8537, 0.1536, 0.7929], ["Mg", 0.4766, 0.6109, 0.9381], ["N", 0.7349, 0.3082, 0.8049], ["O", 0.5863, 0.8598, 0.8337], ["Mg", 0.4522, 0.5608, 0.8425], ["Mg", 0.3123, 0.5822, 0.4794], ["Mg", 0.5768, 0.2122, 0.6425], ["O", 0.5218, 0.3353, 0.74], ["Mg", 0.6569, 0.4237, 0.7107], ["O", 0.0333, 0.7868, 0.831], ["O", 0.5143, 0.0325, 0.4525], ["Mg", 0.0897, 0.247, 0.7898], ["Mg", 0.8709, 0.4514, 0.5684], ["O", 0.9856, 0.24, 0.8358], ["Mg", 0.615, 0.2112, 0.7694], ["O", 0.3209, 0.2317, 0.5647], ["Mg", 0.4493, 0.9851, 0.8422], ["Mg", 0.1088, 0.8891, 0.9267], ["O", 0.6244, 0.0517, 0.6651], ["Mg", 0.9024, 0.1462, 0.8787], ["Mg", 0.4165, 0.3889, 0.6946], ["O", 0.3801, 0.0372, 0.7201], ["O", 0.1442, 0.2471, 0.6741], ["O", 0.8361, 0.5651, 0.8306], ["Mg", 0.4859, 0.7556, 0.7936], ["Mg", 0.6815, 0.6813, 0.8504], ["O", 0.0412, 0.7898, 0.6405], ["N", 0.7717, 0.4623, 0.952], ["Mg", 0.9302, 0.9125, 0.8573], ["Mg", 0.1795, 0.1359, 0.5494], ["Mg", 0.3919, 0.3606, 0.5237], ["Mg", 0.1678, 0.0949, 0.8519], ["O", 0.6799, 0.2184, 0.4452], ["O", 0.9673, 0.2923, 0.9618], ["N", 0.7881, 0.7851, 0.6808], ["Mg", 0.3494, 0.0837, 0.7763], ["O", 0.5178, 0.296, 0.8891], ["Mg", 0.9093, 0.6573, 0.6585], ["Mg", 0.8698, 0.3765, 0.8425], ["Mg", 0.4567, 0.1174, 0.5542], ["Mg", 0.1609, 0.6486, 0.7227], ["O", 0.243, 0.4724, 0.5193], ["N", 0.508, 0.7911, 0.7347], ["Mg", 0.0214, 0.1635, 0.7174], ["O", 0.8122, 0.7803, 0.8812], ["O", 0.485, 0.9402, 0.5377], ["Mg", 0.2215, 0.8003, 0.8443], ["Mg", 0.3875, 0.958, 0.4864], ["Mg", 0.1211, 0.9312, 0.7806], ["N", 0.8736, 0.3573, 0.4346], ["O", 0.4468, 0.777, 0.9626], ["O", 0.3325, 0.6827, 0.8195], ["O", 0.0619, 0.5886, 0.769], ["O", 0.584, 0.6081, 0.8065], ["Mg", 0.5174, 0.1484, 0.9265], ["Mg", 0.6427, 0.1, 0.4864], ["Mg", 0.1387, 0.9022, 0.6032], ["O", 0.1242, 0.1384, 0.9883], ["Mg", 0.8953, 0.9567, 0.5536], ["O", 0.7664, 0.5379, 0.7392], ["N", 0.7168, 0.0626, 0.749], ["Mg", 0.2336, 0.5501, 0.7947], ["Mg", 0.8767, 0.4092, 0.6479], ["O", 0.2971, 0.7031, 0.6802], ["O", 0.9686, 0.8166, 0.5205], ["Mg", 0.1233, 0.4015, 0.6319], ["Mg", 0.9331, 0.6944, 0.79], ["N", 0.7223, 0.3187, 0.666], ["N", 0.1974, 0.7338, 0.4666], ["O", 0.8532, 0.7518, 0.4481], ["O", 0.0166, 0.3251, 0.7441], ["Mg", 0.7076, 0.9373, 0.7963], ["N", 0.7695, 0.8709, 0.5904], ["Mg", 0.9416, 0.4875, 0.7358], ["Mg", 0.878, 0.8988, 0.6411], ["Mg", 0.3751, 0.3569, 0.6047], ["Mg", 0.8286, 0.8127, 0.9379], ["Mg", 0.9642, 0.4756, 0.9466], ["Mg", 0.787, 0.275, 0.951], ["O", 0.0697, 0.2416, 0.5115], ["O", 0.4085, 0.2624, 0.6547], ["O", 0.2647, 0.2313, 0.7917], ["O", 0.2333, 0.0131, 0.5086], ["O", 0.521, 0.2226, 0.5104], ["N", 0.9718, 0.0485, 0.4571], ["Mg", 0.7006, 0.7142, 0.7296], ["Mg", 0.4071, 0.8009, 0.5639], ["O", 0.3102, 0.2391, 0.4493], ["O", 0.2001, 0.9999, 0.6498], ["O", 0.5243, 0.5261, 0.6769], ["N", 0.0356, 0.5231, 0.6787], ["Mg", 0.3711, 0.8851, 0.9255], ["O", 0.262, 0.2133, 0.8897], ["Mg", 0.6535, 0.4269, 0.9037], ["N", 0.7453, 0.967, 0.9412], ["O", 0.9303, 0.552, 0.5224], ["Mg", 0.7081, 0.4892, 0.7925], ["Mg", 0.4936, 0.2767, 0.454], ["O", 0.7791, 0.2805, 0.8911], ["O", 0.3491, 0.4312, 0.8262], ["Mg", 0.3542, 0.3434, 0.9213], ["Mg", 0.6437, 0.2271, 0.8498], ["O", 0.6762, 0.6866, 0.5293], ["Mg", 0.1554, 0.1335, 0.9293], ["Mg", 0.8155, 0.4509, 0.4865], ["Mg", 0.764, 0.1411, 0.69], ["N", 0.5328, 0.4229, 0.5795], ["N", 0.6486, 0.6118, 0.4351], ["Mg", 0.642, 0.4602, 0.6287], ["N", 0.1034, 0.5954, 0.9801], ["O", 0.228, 0.7851, 0.5684], ["Mg", 0.8449, 0.6958, 0.5534], ["N", 0.0421, 0.027, 0.8927], ["O", 0.5968, 0.1476, 0.5879], ["O", 0.7578, 0.9856, 0.5099], ["Mg", 0.9015, 0.2114, 0.48], ["O", 0.7928, 0.0322, 0.8436], ["N", 0.3217, 0.5079, 0.9455], ["Mg", 0.4079, 0.6162, 0.639], ["O", 0.4983, 0.145, 0.8154], ["O", 0.5147, 0.7206, 0.606], ["O", 0.4152, 0.2478, 0.9653], ["Mg", 0.3011, 0.1295, 0.6738], ["O", 0.3667, 0.8813, 0.43], ["Mg", 0.1811, 0.6131, 0.9214], ["Mg", 0.0027, 0.6736, 0.477], ["Mg", 0.8358, 0.9241, 0.7233], ["Mg", 0.9517, 0.222, 0.5609], ["Mg", 0.3346, 0.8592, 0.713], ["Mg", 0.5628, 0.9747, 0.7149], ["Mg", 0.147, 0.1245, 0.4721], ["Mg", 0.087, 0.9083, 0.6845], ["O", 0.0228, 0.0802, 0.7713], ["Mg", 0.6582, 0.0022, 0.6113], ["O", 0.9795, 0.342, 0.6039], ["O", 0.4919, 0.9944, 0.8987], ["O", 0.6034, 0.6317, 0.9849], ["O", 0.4214, 0.6561, 0.5269], ["Mg", 0.4276, 0.6275, 0.7178], ["O", 0.2329, 0.7797, 0.903], ["Mg", 0.1602, 0.647, 0.6428]]}, "structure_after_r2scan": {"lattice_angstrom": [[10.99, 0.0, 0.0], [0.0, 10.99, 0.0], [0.0, 0.0, 33.628]], "sites_fractional": [["Si", 0.0109, 0.0432, 0.4072], ["Si", 0.2544, 0.2213, 0.4022], ["Si", 0.9804, 0.4573, 0.4112], ["Si", 0.2513, 0.7768, 0.4189], ["Si", 0.4786, 0.9718, 0.4076], ["Si", 0.7621, 0.276, 0.4068], ["Si", 0.5238, 0.5255, 0.4164], ["Si", 0.7544, 0.706, 0.4119], ["Ge", 0.1319, 0.3696, 0.3692], ["Si", 0.3878, 0.1126, 0.363], ["Ge", 0.1115, 0.8734, 0.373], ["Si", 0.377, 0.6363, 0.3759], ["Ge", 0.6153, 0.3821, 0.3693], ["Si", 0.8717, 0.1386, 0.3657], ["Ge", 0.6357, 0.8602, 0.3739], ["Si", 0.8834, 0.6064, 0.3681], ["Si", 0.0025, 0.253, 0.3255], ["Ge", 0.2434, 0.9925, 0.3266], ["Si", 0.9977, 0.7449, 0.3282], ["Ge", 0.2565, 0.5079, 0.3297], ["Si", 0.5028, 0.2504, 0.326], ["Ge", 0.749, 0.9991, 0.3283], ["Si", 0.4995, 0.7493, 0.3292], ["Ge", 0.7486, 0.4989, 0.3257], ["Si", 0.1236, 0.1264, 0.286], ["Si", 0.3764, 0.3736, 0.286], ["Si", 0.1236, 0.6264, 0.286], ["Si", 0.3764, 0.8736, 0.286], ["Si", 0.6236, 0.1264, 0.286], ["Si", 0.8764, 0.3736, 0.286], ["Si", 0.6236, 0.6264, 0.286], ["Si", 0.8764, 0.8736, 0.286], ["Si", 0.9986, 0.0014, 0.246], ["Si", 0.2514, 0.2486, 0.246], ["Si", 0.9986, 0.5014, 0.246], ["Si", 0.2514, 0.7486, 0.246], ["Si", 0.4986, 0.0014, 0.246], ["Si", 0.7514, 0.2486, 0.246], ["Si", 0.4986, 0.5014, 0.246], ["Si", 0.7514, 0.7486, 0.246], ["Ge", 0.1236, 0.3736, 0.2052], ["Si", 0.3764, 0.1264, 0.2052], ["Ge", 0.1236, 0.8736, 0.2052], ["Si", 0.3764, 0.6264, 0.2052], ["Ge", 0.6236, 0.3736, 0.2052], ["Si", 0.8764, 0.1264, 0.2052], ["Ge", 0.6236, 0.8736, 0.2052], ["Si", 0.8764, 0.6264, 0.2052], ["Si", 0.9986, 0.2486, 0.1634], ["Ge", 0.2514, 0.0014, 0.1634], ["Si", 0.9986, 0.7486, 0.1634], ["Ge", 0.2514, 0.5014, 0.1634], ["Si", 0.4986, 0.2486, 0.1634], ["Ge", 0.7514, 0.0014, 0.1634], ["Si", 0.4986, 0.7486, 0.1634], ["Ge", 0.7514, 0.5014, 0.1634], ["Si", 0.1236, 0.1264, 0.1226], ["Si", 0.3764, 0.3736, 0.1226], ["Si", 0.1236, 0.6264, 0.1226], ["Si", 0.3764, 0.8736, 0.1226], ["Si", 0.6236, 0.1264, 0.1226], ["Si", 0.8764, 0.3736, 0.1226], ["Si", 0.6236, 0.6264, 0.1226], ["Si", 0.8764, 0.8736, 0.1226], ["Si", 0.9943, 0.0008, 0.0809], ["Si", 0.2529, 0.2494, 0.0825], ["Si", 0.9997, 0.5017, 0.0805], ["Si", 0.2501, 0.7518, 0.0832], ["Si", 0.5016, 0.9961, 0.0833], ["Si", 0.7485, 0.2509, 0.0804], ["Si", 0.494, 0.5044, 0.0833], ["Si", 0.7502, 0.7545, 0.0809], ["Ge", 0.1354, 0.3784, 0.0397], ["Si", 0.3853, 0.1253, 0.0441], ["Ge", 0.1183, 0.8654, 0.0408], ["Si", 0.3737, 0.631, 0.0426], ["Ge", 0.6129, 0.38, 0.0412], ["Si", 0.8709, 0.1246, 0.0377], ["Ge", 0.6288, 0.8867, 0.0379], ["Si", 0.8737, 0.6313, 0.0394], ["Si", 0.0194, 0.2375, 0.0027], ["Ge", 0.2339, 0.02, 0.005], ["Si", 0.0254, 0.717, 0.9973], ["Ge", 0.2491, 0.5206, 0.9944], ["Si", 0.5128, 0.2332, 0.0004], ["Ge", 0.7246, 0.0316, 0.9876], ["Si", 0.5132, 0.7397, 0.0034], ["Ge", 0.7265, 0.5199, 0.9984], ["Mg", 0.6526, 0.8688, 0.5365], ["Mg", 0.5565, 0.6005, 0.5626], ["O", 0.0432, 0.515, 0.4513], ["O", 0.8087, 0.8089, 0.7687], ["Mg", 0.9402, 0.6542, 0.8669], ["Mg", 0.3681, 0.2643, 0.843], ["Mg", 0.5613, 0.6287, 0.486], ["N", 0.9334, 0.0391, 0.6792], ["N", 0.7922, 0.5696, 0.6107], ["O", 0.1521, 0.8367, 0.731], ["O", 0.0328, 0.5452, 0.897], ["Mg", 0.0794, 0.4254, 0.5021], ["Mg", 0.8726, 0.9087, 0.4729], ["Mg", 0.6697, 0.9397, 0.8837], ["Mg", 0.2623, 0.5975, 0.5585], ["O", 0.9844, 0.7967, 0.9575], ["O", 0.1446, 0.1205, 0.411], ["N", 0.462, 0.4738, 0.4609], ["Mg", 0.6373, 0.2925, 0.5503], ["O", 0.2492, 0.9851, 0.9523], ["Mg", 0.1433, 0.395, 0.7102], ["Mg", 0.0515, 0.1216, 0.6361], ["N", 0.2691, 0.9679, 0.8174], ["N", 0.2914, 0.4914, 0.733], ["Mg", 0.6866, 0.7364, 0.6265], ["N", 0.0284, 0.0599, 0.5785], ["N", 0.8103, 0.3136, 0.5268], ["N", 0.6362, 0.1736, 0.9751], ["Mg", 0.1481, 0.8524, 0.5133], ["O", 0.5649, 0.5813, 0.8876], ["N", 0.2589, 0.5159, 0.6133], ["Mg", 0.3727, 0.3668, 0.7706], ["Mg", 0.8507, 0.1533, 0.7928], ["Mg", 0.4763, 0.6118, 0.9374], ["N", 0.7318, 0.3092, 0.8028], ["O", 0.5846, 0.8614, 0.8316], ["Mg", 0.4495, 0.562, 0.8413], ["Mg", 0.3082, 0.5847, 0.477], ["Mg", 0.5714, 0.2132, 0.6407], ["O", 0.5174, 0.3332, 0.7374], ["Mg", 0.6521, 0.4221, 0.7087], ["O", 0.0311, 0.7899, 0.8287], ["O", 0.5129, 0.0326, 0.4508], ["Mg", 0.0854, 0.2463, 0.7885], ["Mg", 0.8661, 0.4547, 0.5663], ["O", 0.9805, 0.2401, 0.8342], ["Mg", 0.6114, 0.2107, 0.7681], ["O", 0.3168, 0.2343, 0.5624], ["Mg", 0.4475, 0.9869, 0.8408], ["Mg", 0.1091, 0.8896, 0.9265], ["O", 0.6183, 0.052, 0.6631], ["Mg", 0.9006, 0.1457, 0.8784], ["Mg", 0.411, 0.3897, 0.6927], ["O", 0.375, 0.0374, 0.7184], ["O", 0.1398, 0.2483, 0.6723], ["O", 0.8346, 0.5671, 0.8289], ["Mg", 0.4839, 0.7566, 0.7919], ["Mg", 0.6789, 0.6819, 0.8493], ["O", 0.0366, 0.7912, 0.6383], ["N", 0.7725, 0.464, 0.9502], ["Mg", 0.9293, 0.9127, 0.8573], ["Mg", 0.1746, 0.1395, 0.5474], ["Mg", 0.3919, 0.3672, 0.522], ["Mg", 0.1684, 0.0921, 0.8516], ["O", 0.6817, 0.219, 0.4437], ["O", 0.9699, 0.2913, 0.9596], ["N", 0.7836, 0.7864, 0.6788], ["Mg", 0.3436, 0.0847, 0.7748], ["O", 0.5145, 0.2984, 0.8876], ["Mg", 0.904, 0.6587, 0.6568], ["Mg", 0.8654, 0.376, 0.8417], ["Mg", 0.4527, 0.121, 0.5516], ["Mg", 0.1566, 0.6484, 0.7213], ["O", 0.2397, 0.4762, 0.5172], ["N", 0.5045, 0.7909, 0.7324], ["Mg", 0.0162, 0.1626, 0.7162], ["O", 0.8097, 0.7808, 0.8802], ["O", 0.4808, 0.9424, 0.5354], ["Mg", 0.2208, 0.8013, 0.8431], ["Mg", 0.3835, 0.9599, 0.4841], ["Mg", 0.1155, 0.9285, 0.7803], ["N", 0.8713, 0.3616, 0.4321], ["O", 0.4486, 0.7782, 0.9612], ["O", 0.3296, 0.6834, 0.8171], ["O", 0.0574, 0.588, 0.7673], ["O", 0.5814, 0.6091, 0.8049], ["Mg", 0.5185, 0.1492, 0.9255], ["Mg", 0.6396, 0.1023, 0.4845], ["Mg", 0.1338, 0.9041, 0.6012], ["O", 0.1246, 0.1393, 0.9873], ["Mg", 0.891, 0.9594, 0.5517], ["O", 0.7613, 0.537, 0.7368], ["N", 0.7124, 0.0615, 0.7469], ["Mg", 0.2308, 0.5502, 0.7931], ["Mg", 0.8725, 0.411, 0.6461], ["O", 0.293, 0.7046, 0.6784], ["O", 0.9656, 0.82, 0.5186], ["Mg", 0.1188, 0.4035, 0.6305], ["Mg", 0.9297, 0.6945, 0.789], ["N", 0.7179, 0.3189, 0.6632], ["N", 0.1957, 0.7383, 0.4647], ["O", 0.851, 0.7539, 0.4463], ["O", 0.0111, 0.3244, 0.7423], ["Mg", 0.7079, 0.9369, 0.7948], ["N", 0.7651, 0.8732, 0.5883], ["Mg", 0.9366, 0.4875, 0.7343], ["Mg", 0.8729, 0.8998, 0.6394], ["Mg", 0.3703, 0.3591, 0.6025], ["Mg", 0.8237, 0.8149, 0.9376], ["Mg", 0.9659, 0.4769, 0.9459], ["Mg", 0.7867, 0.276, 0.9506], ["O", 0.0651, 0.2446, 0.5096], ["O", 0.4031, 0.2639, 0.6524], ["O", 0.2604, 0.2336, 0.7886], ["O", 0.23, 0.0163, 0.5067], ["O", 0.5182, 0.2256, 0.5081], ["N", 0.9684, 0.0522, 0.4553], ["Mg", 0.6969, 0.7144, 0.7277], ["Mg", 0.4035, 0.8031, 0.5618], ["O", 0.3071, 0.2396, 0.4474], ["O", 0.1963, 0.0012, 0.6478], ["O", 0.5192, 0.5258, 0.6746], ["N", 0.0305, 0.524, 0.6767], ["Mg", 0.3714, 0.8866, 0.9248], ["O", 0.2593, 0.214, 0.8881], ["Mg", 0.6507, 0.4281, 0.9037], ["N", 0.7504, 0.9762, 0.9379], ["O", 0.9279, 0.5554, 0.5206], ["Mg", 0.7056, 0.4905, 0.791], ["Mg", 0.4909, 0.2801, 0.4518], ["O", 0.7753, 0.281, 0.8896], ["O", 0.3476, 0.4324, 0.8239], ["Mg", 0.3525, 0.3435, 0.9206], ["Mg", 0.6389, 0.233, 0.8484], ["O", 0.6727, 0.6898, 0.527], ["Mg", 0.153, 0.135, 0.9285], ["Mg", 0.8107, 0.4551, 0.484], ["Mg", 0.758, 0.1412, 0.6885], ["N", 0.528, 0.4251, 0.5768], ["N", 0.6472, 0.6129, 0.4329], ["Mg", 0.6372, 0.4613, 0.6265], ["N", 0.1035, 0.5973, 0.9785], ["O", 0.2242, 0.7883, 0.5661], ["Mg", 0.8413, 0.6991, 0.5513], ["N", 0.0421, 0.0259, 0.8913], ["O", 0.5918, 0.1492, 0.5858], ["O", 0.7542, 0.9872, 0.508], ["Mg", 0.8948, 0.2149, 0.4778], ["O", 0.7936, 0.0307, 0.8413], ["N", 0.3216, 0.5094, 0.9439], ["Mg", 0.4037, 0.6185, 0.6372], ["O", 0.494, 0.1477, 0.8138], ["O", 0.51, 0.7229, 0.604], ["O", 0.4152, 0.2478, 0.9638], ["Mg", 0.2971, 0.1307, 0.6723], ["O", 0.3638, 0.8841, 0.4273], ["Mg", 0.1808, 0.6148, 0.9205], ["Mg", 0.0004, 0.6764, 0.4752], ["Mg", 0.8319, 0.9239, 0.7215], ["Mg", 0.947, 0.2256, 0.5591], ["Mg", 0.3306, 0.8592, 0.7123], ["Mg", 0.559, 0.9747, 0.7134], ["Mg", 0.1427, 0.1278, 0.4703], ["Mg", 0.0839, 0.9089, 0.6827], ["O", 0.02, 0.0796, 0.7694], ["Mg", 0.6523, 0.0035, 0.6094], ["O", 0.9757, 0.347, 0.6016], ["O", 0.492, 0.9957, 0.897], ["O", 0.6045, 0.6327, 0.9833], ["O", 0.4183, 0.6589, 0.5249], ["Mg", 0.4236, 0.6276, 0.7161], ["O", 0.2327, 0.7813, 0.9014], ["Mg", 0.1561, 0.6485, 0.6414]]}, "definitions": "The barrier for holes is the channel's valence edge less the insulator's, and that for electrons is the insulator's conduction edge less the channel's. By our own rule, the glass's valence edge passes over one filled level for every 20 anions, which in oxides usually puts it 0.2 to 0.7 eV under the highest, and with nitrogen can put it further. Its conduction edge passes over up to as many empty levels that are spread over fewer than ten atoms.", "run_times": ["r²SCAN and HSE06 on the channel's crystal in our DFT code (8 atoms): 120 s on 16 vCPUs (Intel Xeon).", "melt, quench and vibrations of the glass with PET-MAD, 6 runs (140 atoms): 3,152 to 3,461 s each on 4 vCPUs (AMD EPYC).", "r²SCAN relaxation of the glass in our DFT code, 6 runs (140 atoms): 93 to 361 s each on 16 vCPUs (AMD EPYC).", "levels of the glass in our DFT code, once with HSE06 and twice with dielectric-dependent PBE0, 6 runs (140 atoms): 344 to 725 s each on 16 vCPUs (AMD EPYC, Intel Xeon).", "melt and quench of the insulator on the channel with PET-MAD, 10 runs (261 atoms): 806 to 1,493 s each on 16 vCPUs (AMD EPYC, Intel Xeon).", "r²SCAN relaxation of the stack in our DFT code, 10 runs (261 atoms): 127 to 696 s each on 16 vCPUs (AMD EPYC, Intel Xeon)."]}